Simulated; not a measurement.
{"material": "amorphous Zr₉₀La₁₀ oxide", "nominal_atomic_percent": {"La": 3.39, "O": 66.1, "Zr": 30.51}, "how_its_cells_were_made": "The learned potential PET-MAD-S 1.6 cooled 6 melts of about 100 atoms (starting temperature 3800 to 4100 K) at 86 to 250 K/ps, with its pressure corrected to DFT's, to 45% of their starting temperature, and then to 300 K in a few ps. VASP, in r²SCAN+rVV10 without spin, then relaxed each glass's atoms and volume at 0 K. Springs kept the hot anions from pairing. So fast a quench leaves more disorder than a real glass has, and the composition may really crystallise or unmix.", "cell": "Number 3 of 6. One cell's values scatter about the glass's.", "atoms_in_the_cell": {"La": 4, "O": 66, "Zr": 30}, "structure": {"method": "A learned potential's quench, last relaxed in r²SCAN+rVV10 by our DFT code.", "cubic_cell_side_angstrom": 10.824, "positions_angstrom": {"La": [[1.78, 6.49, 9.72], [7.86, 8.12, 5.02], [8.77, 0.76, 6.46], [5.77, 2.86, 3.86]], "O": [[0.96, 5.04, 6.35], [7.98, 1.37, 3.93], [0.3, 8.7, 1.66], [10.26, 7.72, 9.89], [4.97, 6.28, 7.35], [1.65, 7.85, 7.37], [7.23, 0.93, 8.27], [1.86, 9.45, 9.47], [7.7, 3.51, 7.14], [1.46, 2.54, 7.06], [4.23, 8.51, 3.16], [3.18, 0.14, 0.23], [8.25, 4.06, 3.55], [1.85, 10.28, 2.67], [6.61, 9.71, 3.21], [2.78, 1.79, 5.0], [5.34, 10.02, 8.81], [5.32, 8.09, 5.45], [9.97, 3.23, 1.81], [1.06, 8.65, 4.46], [5.43, 2.68, 8.58], [0.3, 10.79, 7.12], [6.53, 6.91, 3.34], [9.75, 3.09, 5.67], [8.81, 9.6, 8.33], [3.71, 6.18, 2.49], [6.61, 4.89, 8.98], [3.95, 4.44, 4.54], [3.59, 4.07, 7.22], [3.93, 5.24, 10.05], [3.54, 2.82, 2.3], [5.86, 4.52, 1.84], [3.6, 10.06, 6.16], [9.31, 9.88, 5.1], [6.34, 10.63, 5.87], [1.43, 4.07, 9.18], [5.42, 2.37, 6.06], [3.33, 1.13, 8.07], [7.89, 9.22, 0.69], [2.57, 8.27, 0.74], [7.07, 7.86, 9.18], [5.63, 10.25, 0.66], [8.98, 8.48, 2.92], [9.79, 5.85, 1.59], [10.56, 10.76, 10.17], [8.21, 3.57, 0.04], [10.06, 7.86, 6.99], [2.97, 6.88, 5.31], [1.17, 6.32, 3.47], [7.53, 6.65, 0.89], [1.08, 3.39, 3.7], [9.61, 0.53, 2.08], [4.24, 0.6, 3.15], [4.01, 2.76, 10.74], [3.77, 7.74, 8.91], [1.04, 1.47, 1.12], [6.33, 4.9, 5.17], [1.85, 5.09, 0.91], [9.65, 6.23, 4.9], [6.41, 1.82, 1.77], [9.66, 2.39, 8.94], [9.77, 5.32, 8.44], [0.31, 0.92, 4.24], [8.03, 0.89, 10.74], [7.76, 6.36, 6.74], [5.08, 7.66, 0.26]], "Zr": [[8.76, 7.04, 8.29], [4.59, 1.25, 1.15], [4.01, 9.27, 10.29], [7.92, 4.75, 1.59], [10.77, 3.73, 7.83], [6.28, 8.13, 1.77], [9.4, 7.77, 1.04], [2.05, 0.67, 6.53], [5.66, 4.31, 7.05], [7.6, 0.23, 1.98], [7.3, 10.01, 9.58], [4.95, 9.97, 4.46], [2.34, 3.81, 5.49], [2.09, 1.45, 3.06], [5.34, 0.83, 7.39], [3.93, 4.57, 1.18], [8.44, 4.78, 5.51], [9.92, 1.73, 0.18], [7.49, 2.93, 9.1], [1.29, 10.23, 0.54], [2.32, 7.94, 2.73], [10.54, 9.82, 3.51], [9.71, 2.34, 3.65], [0.56, 4.84, 2.32], [0.11, 9.28, 8.42], [3.21, 3.04, 8.89], [5.49, 6.51, 9.35], [0.66, 6.98, 5.62], [3.71, 7.95, 6.84], [4.76, 6.33, 4.24]]}}, "density": {"method": "The volume that VASP's r²SCAN+rVV10 gave after the learned potential's quench.", "known_error": "It was 4% from the measured density (root mean square) in 45 oxide glasses and dense films.", "g_per_cm3": 5.69}, "thermal_conductivity": {"method": "Calculated by the harmonic theory of Allen and Feldman, in r²SCAN+rVV10 without spin, by our plane-wave PAW DFT code. That relaxed the cell's atoms again at its volume, to 0.003 eV/Å, and found its force constants by perturbation theory, at 500 eV and Γ. They were interpolated to 4×4×4 wavevectors, with the long-ranged forces of the Born charges. A mode's diffusivity sums its couplings to the others by the heat flux, and we gave that sum's delta function a Gaussian's standard deviation of 1.1 meV, which is four spacings of the lower half of the modes. The modes have Bose–Einstein statistics, and the structure is frozen at every temperature. Anharmonicity, the long free paths of sound waves, any electrons' heat and a film's interfaces are left out.", "known_error": "It usually reads low, and it failed its check on films. For about 55 bulk oxide glasses at room temperature, it gave a median 0.8 of the measured value, and 0.65 to 1.1 for eight in ten. About a quarter of those were measured as diffusivities, which we multiplied by our own heat capacities. For 19 oxide and nitride films the median was 0.8 too, but that range was 0.5 to 1.6, and it predicted the changes between one laboratory's films no better than assuming none. In–Zn and In–Ga–Zn oxides read 0.45 to 0.75, and no oxide of Hf or Zr could be checked. Other temperatures are nearly unchecked, and the cold values can be much lower still, as Si₃N₄'s was at 100 K.", "at_300_k_w_per_m_k": 1.02, "along_x_y_and_z_at_300_k_w_per_m_k": [1.05, 1.03, 0.966], "by_temperature_w_per_m_k": {"100 K": 0.494, "150 K": 0.701, "200 K": 0.847, "250 K": 0.947, "300 K": 1.02, "400 K": 1.1, "500 K": 1.14, "600 K": 1.17}}, "dielectric_response": {"method": "Perturbation theory in r²SCAN+rVV10 by our DFT code, on a shifted 2×2×2 mesh, with the ions' part from the harmonic modes at Γ. One soft mode can dominate that part in a cell.", "known_error": "These weren't themselves checked against measurements. In 356 oxide cells both constants were a median 2% above those of a method in VASP, whose static constant erred by about 25% against measured oxides. That one was 1.6 to 1.8 times too high for five of nine films with much La or Zr, and only 0.4 to 0.6 of the four highest measured constants, those of Nb₂O₅, SrTa₂O₆, LaLuO₃ and a bismuth borate.", "electronic_dielectric_constant": 4.75, "static_dielectric_constant": 25.0, "mean_born_charges_e": {"La": 4.32, "O": -2.61, "Zr": 5.17}}, "notes_on_the_results": {"remarks": ["1 of the 6 melts showed Bragg peaks at first, and ended amorphous only when cooled again, faster."]}, "run_times": ["r²SCAN+rVV10 relaxation, perturbation theory with a field and Allen–Feldman sums in our DFT code (100 atoms): 531 s on 16 vCPUs (AMD EPYC)."]}